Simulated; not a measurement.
{"formula": "MnRhSe4", "space_group": "P2/m", "property": "Bader charges", "method": {"name": "r²SCAN+rVV10, with Bader's analysis of the density", "program": "our DFT code", "known_error": "In our tests on over 100 crystals, our DFT code's and VASP's mean charges of an element differed by 0.01 e in the median, and by about 0.3 e at most, in perchlorates, where our DFT code's match a calculation with all the electrons."}, "notes": ["Sites are numbered by element in the order of the structure's list, and are given only where an element's atoms differ by 0.05 e or more.", "A Bader charge is not an oxidation state: in a salt it's usually smaller, and in an alloy it also counts how the atoms share the space.", "Our own script averages the atoms' charges, and gives any maximum of the density on a bond between two like atoms of a non-metal or metalloid to those atoms.", "Electrons between the atoms, as in an electride, count as an atom's unless the density has a maximum there.", "The remaining notes are on the crystal's structure and ground state.", "Without a U, r²SCAN+rVV10 can turn an insulating sulfide or selenide with moments into a metal, as r²SCAN did GaV₄S₈ in our tests, though most such metals had no gap in HSE06 either.", "r²SCAN+rVV10 can give a metal moments that are too large, or that the real one lacks, and can choose the wrong order."], "structure": {"cell": {"a": 5.287, "b": 3.647, "c": 6.198, "beta": 90.08}, "sites": [["Mn", "1a", 0, 0, 0], ["Rh", "1f", 0, 0.5, 0.5], ["Se", "2m", 0.2552, 0, 0.6623], ["Se", "2n", 0.2531, 0.5, 0.1631]], "relaxed_in": "r²SCAN+rVV10", "starting_structure": "a calculated one from the Alexandria database"}, "values": {"mean_charges_e": {"Mn": 1.12, "Rh": 0.33, "Se": -0.36}, "charges_of_unlike_sites_e": {"Se1": -0.3, "Se2": -0.43}, "mean_basin_volumes_Å3": {"Mn": 10.4, "Rh": 15.2, "Se": 23.5}}, "ground_state": {"method": "r²SCAN+rVV10", "program": "our DFT code", "energy_above_hull_meV_per_atom": 52, "magnetic_order": "antiferromagnetic"}, "run_times": {"this_property": ["Our DFT code, r²SCAN+rVV10 single point with Bader charges (12 atoms, 360 k-points, spin-polarised): 49 s on 16 vCPUs (AMD EPYC)."]}}